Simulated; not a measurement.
{"material": "amorphous SiO₂/largely crystalline HfO₂ with an oxide layer of 75% Sr and 25% Ga", "family": "dipole layers between amorphous silica and largely crystalline hafnia", "design": {"dopant": "Sr", "codopant": "Ga", "share": 25}, "added_cations_1e14_per_cm2": {"Ga": 1.81, "Sr": 5.44}, "method": "Learned potentials made this structure. NEP89 quenched the two films, and PET-MAD relaxed them, and then, with every mass set to 25 u, melted the middle of the stack at 5000 K, held it at 3200 K for 4.5 ps, cooled it to 1400 K in 9 ps and then to 100 K, and relaxed it. r²SCAN at 500 eV (PAW, Γ point, dipole correction) then relaxed it for up to 12 steps, towards 0.12 eV/Å. Atoms tagged 0 stayed where the potentials put them, and those tagged 2 moved as one body. The undoped stacks' and crystalline oxides' values were calculated beforehand in the DFT code, with the same PAW files. A threshold shift is the vacuum step of a blank, which is the same stack with a layer of HfO₂, less this stack's.", "check_against_measurements": "This method missed its check: for six elements, differences between mean shifts were 0.32 V off, where 0.25 was allowed and predicting no change gives 0.44. That supports a large change's direction, and not its size. The other quantities are unchecked. No measured shift was compared for Ga. Measured with Sr alone, in other stacks: the most negative of five caps of unknown dose (Kirsch et al., Applied Physics Letters, 2008), whose shifts were 0.25 to 0.6 V in size (Sivasubramani et al., VLSI Symposium 2007).", "limits": "There is no silicon channel, gate metal or fixed charge, and the layer was put at the interface by hand. The potentials have no explicit long-range electrostatics. PET-MAD's energies favour large dipoles more than r²SCAN's do, so it probably exaggerates differences between layers. The slab's free faces can set its gap. The melt's height is fixed by an assumed volume for each oxide, which the added thickness mostly repeats.", "note": "This is one small glass. Its step scatters from glass to glass by 0.6 to 1.2 V, depending on the layer, so only the mean of many is a prediction. A state's shares are as the DFT code divides it among the atoms, and another division would give other shares.", "zero_of_the_shifts": "The blank only adds HfO₂ to HfO₂, which should shift nothing, yet its vacuum step lies 0.26 ± 0.05 V from that of the stack with no layer, for an unknown cause. So the zero of these shifts is unsure by about that much, and those from the blank were mostly more negative than the measured ones.", "threshold_shift_of_all_cells_V": {"mean": -0.777, "standard_error": 0.074, "cells": 128, "mean_from_the_stack_with_no_layer": -0.512}, "r2SCAN": {"vacuum_step_hafnia_less_silica_eV": -0.724, "slab_gap_eV": 4.117, "highest_filled_state_shares": {"O": 0.94, "Si": 0.0, "Hf": 0.03, "Sr": 0.02, "Ga": 0.01}, "lowest_empty_state_shares": {"O": 0.61, "Si": 0.02, "Hf": 0.21, "Sr": 0.12, "Ga": 0.05}, "threshold_shift_V": -0.506, "largest_force_left_eV_per_angstrom": 0.089, "dopants": {"Ga": {"effective_coordination_number": 4.32, "oxygen_bond_angstrom": 1.93, "share_of_its_oxygens_on_Si": 0.0, "share_of_its_oxygens_on_Hf": 1.0}, "Sr": {"effective_coordination_number": 5.25, "oxygen_bond_angstrom": 2.523, "share_of_its_oxygens_on_Si": 0.5, "share_of_its_oxygens_on_Hf": 0.68}}, "Si_O_Si_bridges": 43, "oxygens_on_one_Si": 10, "O_O_bonds": 0}, "structure_from_the_learned_potentials": {"cell_angstrom": [10.5, 10.5, 29.0], "elements": "O Si O O Si Si O O O O O Si O Si O Si O O Si O O O O Si Si O Si O Si O Si O O O Si Si O O Si O O O Si O Si O Si Si Si O O O Si Si O O O Si O O O O O O O Si O O O O O O O O O Hf Hf O O O O O O O O Hf O O O O O O O Hf O O O O O O Hf Hf O O O O Hf O Hf Hf O O O Hf Hf O O O O Hf O O O Hf O Hf O O O Hf Hf Hf O Hf O Hf O Hf Hf Hf Hf O O Hf O O Sr Sr Sr O O Ga O Sr O O Sr Sr O Ga O", "tags": "10000011001001100010110110111100101010111001000100110000111000100000101021221112222212211222121221111221111112211112122111212222222222111122111111111111111111111", "positions_angstrom": [[8.238, 9.512, 9.604], [5.124, 1.172, 6.207], [5.323, 3.706, 8.545], [8.865, 1.651, 5.91], [7.66, 2.62, 6.428], [10.136, 1.412, 6.88], [5.376, 1.451, 12.661], [4.128, 0.392, 10.46], [8.237, 4.099, 6.176], [4.528, 6.225, 8.551], [10.15, 9.313, 11.598], [8.641, 9.618, 8.036], [7.549, 8.554, 5.185], [4.858, 0.047, 11.961], [2.714, 3.243, 12.122], [0.167, 6.698, 8.571], [8.772, 8.165, 7.334], [3.753, 8.69, 9.012], [3.061, 10.115, 9.471], [9.89, 0.076, 7.758], [8.89, 3.227, 10.08], [3.94, 9.766, 13.039], [0.75, 8.021, 7.774], [9.717, 7.772, 11.445], [0.526, 0.112, 11.265], [2.434, 0.303, 8.07], [7.157, 8.763, 10.602], [8.099, 7.77, 11.498], [2.098, 4.163, 10.987], [3.383, 4.42, 9.982], [5.025, 7.752, 8.595], [9.002, 6.321, 5.366], [6.409, 2.084, 10.27], [10.246, 2.674, 7.908], [10.499, 0.905, 14.319], [6.013, 2.256, 8.741], [10.487, 1.18, 10.204], [3.163, 4.462, 7.147], [10.28, 2.638, 9.54], [1.657, 5.589, 11.605], [6.199, 9.688, 11.488], [3.552, 1.296, 5.826], [1.809, 5.321, 6.845], [0.726, 0.714, 12.804], [9.44, 5.14, 6.394], [1.423, 5.681, 8.398], [2.34, 0.419, 6.46], [0.977, 5.845, 13.076], [8.935, 7.883, 5.726], [7.305, 10.165, 7.312], [1.826, 9.939, 10.537], [4.222, 1.941, 15.638], [4.047, 4.688, 8.539], [1.264, 8.144, 6.225], [5.156, 1.198, 7.844], [0.493, 4.634, 6.125], [6.209, 7.829, 9.676], [7.837, 2.524, 11.062], [8.302, 1.269, 11.926], [9.471, 5.82, 7.872], [0.996, 1.225, 6.055], [10.416, 8.448, 5.322], [10.408, 7.072, 12.748], [2.024, 6.709, 5.979], [6.22, 2.295, 5.716], [6.49, 9.203, 6.264], [7.465, 2.416, 8.033], [5.609, 8.139, 7.119], [10.249, 7.112, 10.061], [2.268, 9.375, 5.938], [0.964, 3.555, 10.052], [5.518, 10.246, 5.529], [4.423, 4.988, 23.765], [5.067, 4.961, 20.14], [6.907, 10.236, 21.998], [8.382, 3.237, 23.384], [4.326, 3.002, 19.718], [5.523, 8.502, 20.159], [2.547, 8.27, 16.276], [1.658, 3.234, 21.999], [4.425, 8.486, 23.762], [6.904, 3.238, 22.002], [9.63, 3.245, 21.797], [4.426, 1.487, 23.762], [3.359, 1.151, 19.436], [5.792, 4.988, 22.292], [4.383, 10.239, 21.805], [5.656, 3.052, 18.122], [7.088, 1.506, 16.49], [1.658, 6.734, 22.001], [1.983, 1.482, 23.812], [9.677, 1.489, 23.751], [5.722, 1.548, 20.243], [0.544, 4.984, 22.284], [0.56, 9.89, 18.06], [7.237, 8.488, 23.813], [1.982, 4.981, 23.814], [0.287, 1.446, 20.083], [3.101, 8.555, 19.252], [10.448, 3.455, 17.907], [9.494, 3.349, 19.702], [0.547, 8.483, 22.282], [4.379, 6.739, 21.806], [10.016, 9.945, 14.89], [8.544, 5.072, 19.354], [0.466, 6.871, 18.176], [6.733, 8.56, 18.304], [2.742, 3.566, 18.661], [5.472, 3.293, 16.127], [0.548, 1.483, 22.281], [7.238, 1.486, 23.812], [5.669, 6.94, 18.034], [5.48, 10.196, 18.227], [9.772, 10.206, 19.588], [6.76, 1.306, 18.489], [1.983, 8.485, 23.812], [8.268, 10.301, 18.054], [6.906, 6.736, 22.002], [1.66, 10.234, 21.996], [7.25, 1.847, 13.599], [8.32, 8.211, 19.453], [7.015, 0.014, 14.341], [9.676, 4.989, 23.758], [1.389, 4.927, 18.293], [9.678, 8.485, 23.753], [8.383, 6.735, 23.386], [4.378, 3.242, 21.807], [9.63, 6.738, 21.797], [7.236, 4.986, 23.815], [3.128, 3.233, 23.391], [8.384, 10.235, 23.382], [5.795, 1.486, 22.29], [9.633, 10.237, 21.797], [3.13, 10.233, 23.388], [0.264, 8.516, 20.246], [8.207, 10.298, 15.905], [7.06, 8.76, 16.31], [4.416, 6.789, 19.533], [3.13, 6.733, 23.391], [5.796, 8.487, 22.29], [2.966, 6.249, 15.997], [8.316, 1.797, 19.574], [0.5, 4.974, 20.165], [9.609, 6.749, 19.72], [7.3, 3.548, 12.174], [1.508, 4.967, 16.244], [1.744, 8.905, 13.919], [1.667, 1.509, 17.812], [2.456, 3.242, 14.464], [9.153, 1.806, 14.475], [3.055, 6.167, 18.075], [4.173, 10.05, 19.794], [4.328, 4.863, 15.527], [9.496, 3.945, 15.59], [1.09, 1.546, 15.296], [0.327, 4.56, 13.724], [5.023, 3.704, 11.754], [4.903, 10.106, 15.446], [2.154, 6.5, 14.037], [1.665, 8.397, 18.059], [6.899, 3.494, 14.778]]}, "structure_after_r2SCAN": {"cell_angstrom": [10.5, 10.5, 29.0], "elements": "O Si O O Si Si O O O O O Si O Si O Si O O Si O O O O Si Si O Si O Si O Si O O O Si Si O O Si O O O Si O Si O Si Si Si O O O Si Si O O O Si O O O O O O O Si O O O O O O O O O Hf Hf O O O O O O O O Hf O O O O O O O Hf O O O O O O Hf Hf O O O O Hf O Hf Hf O O O Hf Hf O O O O Hf O O O Hf O Hf O O O Hf Hf Hf O Hf O Hf O Hf Hf Hf Hf O O Hf O O Sr Sr Sr O O Ga O Sr O O Sr Sr O Ga O", "tags": "10000011001001100010110110111100101010111001000100110000111000100000101021221112222212211222121221111221111112211112122111212222222222111122111111111111111111111", "positions_angstrom": [[8.259, 9.49, 9.601], [5.124, 1.172, 6.207], [5.323, 3.706, 8.545], [8.865, 1.651, 5.91], [7.66, 2.62, 6.428], [10.136, 1.412, 6.88], [5.39, 1.33, 12.7], [4.064, 0.432, 10.438], [8.237, 4.099, 6.176], [4.528, 6.225, 8.551], [10.194, 9.15, 11.615], [8.641, 9.618, 8.036], [7.549, 8.554, 5.185], [4.828, 0.014, 11.885], [2.809, 3.174, 12.078], [0.167, 6.698, 8.571], [8.772, 8.165, 7.334], [3.753, 8.69, 9.012], [3.045, 10.102, 9.452], [9.89, 0.076, 7.758], [8.952, 3.132, 10.197], [3.916, 9.649, 12.904], [0.75, 8.021, 7.774], [9.638, 7.657, 11.44], [0.49, -0.025, 11.181], [2.434, 0.303, 8.07], [7.146, 8.745, 10.559], [8.027, 7.737, 11.49], [2.149, 4.022, 10.917], [3.432, 4.437, 10.001], [5.025, 7.752, 8.595], [9.002, 6.321, 5.366], [6.417, 2.122, 10.286], [10.246, 2.674, 7.908], [10.51, 0.498, 14.203], [6.013, 2.256, 8.741], [10.406, 1.016, 10.121], [3.163, 4.462, 7.147], [10.29, 2.522, 9.544], [1.463, 5.372, 11.464], [6.137, 9.688, 11.336], [3.552, 1.296, 5.826], [1.809, 5.321, 6.845], [0.712, 0.627, 12.676], [9.44, 5.14, 6.394], [1.423, 5.681, 8.398], [2.34, 0.419, 6.46], [0.794, 5.576, 12.938], [8.935, 7.883, 5.726], [7.305, 10.165, 7.312], [1.802, 9.828, 10.468], [4.224, 1.752, 15.419], [4.047, 4.688, 8.539], [1.264, 8.144, 6.225], [5.156, 1.198, 7.844], [0.493, 4.634, 6.125], [6.236, 7.782, 9.636], [7.844, 2.414, 11.141], [8.274, 1.078, 11.908], [9.471, 5.82, 7.872], [0.996, 1.225, 6.055], [10.416, 8.448, 5.322], [10.229, 6.818, 12.692], [2.024, 6.709, 5.979], [6.22, 2.295, 5.716], [6.49, 9.203, 6.264], [7.465, 2.416, 8.033], [5.609, 8.139, 7.119], [10.187, 7.069, 10.038], [2.268, 9.375, 5.938], [1.128, 3.26, 9.963], [5.518, 10.246, 5.529], [4.458, 4.318, 23.428], [5.116, 4.304, 19.822], [6.943, 9.566, 21.66], [8.418, 2.567, 23.047], [4.398, 2.342, 19.402], [5.59, 7.85, 19.805], [2.565, 7.836, 16.106], [1.693, 2.564, 21.661], [4.46, 7.816, 23.424], [6.94, 2.568, 21.664], [9.665, 2.575, 21.46], [4.461, 0.816, 23.425], [3.413, 0.506, 19.136], [5.828, 4.318, 21.954], [4.418, 9.569, 21.467], [5.732, 2.461, 17.83], [7.014, 0.744, 16.048], [1.693, 6.063, 21.663], [2.018, 0.812, 23.475], [9.713, 0.819, 23.413], [5.792, 0.862, 19.882], [0.579, 4.314, 21.946], [0.523, 9.265, 17.751], [7.272, 7.818, 23.476], [2.017, 4.311, 23.476], [0.292, 0.788, 19.756], [3.135, 7.903, 19.02], [10.564, 2.823, 17.588], [9.561, 2.697, 19.351], [0.582, 7.813, 21.944], [4.414, 6.069, 21.469], [9.975, 9.483, 14.512], [8.625, 4.423, 18.915], [0.521, 6.236, 17.852], [6.761, 7.902, 17.942], [2.885, 2.948, 18.258], [5.309, 3.182, 15.993], [0.583, 0.813, 21.943], [7.273, 0.816, 23.474], [5.781, 6.212, 17.734], [5.479, 9.541, 17.853], [9.748, 9.554, 19.25], [6.771, 0.68, 18.078], [2.018, 7.815, 23.475], [8.236, 9.634, 17.704], [6.942, 6.066, 21.665], [1.695, 9.564, 21.658], [7.283, 1.484, 13.67], [8.365, 7.552, 19.087], [7.11, -0.504, 13.948], [9.711, 4.319, 23.42], [1.486, 4.29, 17.982], [9.713, 7.815, 23.416], [8.419, 6.065, 23.048], [4.413, 2.572, 21.47], [9.666, 6.068, 21.459], [7.271, 4.316, 23.478], [3.163, 2.563, 23.054], [8.419, 9.565, 23.045], [5.83, 0.816, 21.953], [9.669, 9.567, 21.459], [3.165, 9.563, 23.051], [0.307, 7.866, 19.892], [8.185, 9.584, 15.54], [7.085, 8.032, 15.938], [4.486, 6.13, 19.21], [3.165, 6.063, 23.054], [5.831, 7.817, 21.953], [2.865, 5.861, 15.695], [8.358, 1.197, 19.104], [0.559, 4.329, 19.832], [9.651, 6.093, 19.383], [7.374, 3.349, 12.356], [1.51, 4.452, 15.952], [1.792, 8.675, 13.768], [1.689, 0.864, 17.574], [2.261, 2.723, 14.267], [9.277, 1.504, 14.496], [3.128, 5.562, 17.759], [4.228, 9.401, 19.473], [4.293, 4.656, 15.015], [9.362, 3.787, 15.496], [1.291, 0.729, 15.13], [0.168, 4.271, 13.564], [5.101, 3.802, 12.119], [4.912, 9.88, 15.218], [1.984, 6.24, 13.861], [1.661, 7.812, 17.881], [6.911, 3.15, 14.917]]}, "run_times": ["melt and quench of 2 cells with the learned potential PET-MAD, 64 runs (161 atoms): 2,079 to 7,228 s each on 4 vCPUs (AMD EPYC, Intel Xeon).", "r²SCAN relaxation, 128 runs (161 atoms): 100 to 903 s each on 16 vCPUs (AMD EPYC, Intel Xeon).", "HSE06 single point, 4 runs (161 atoms): 386 to 603 s each on 16 vCPUs (AMD EPYC)."]}